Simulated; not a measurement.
{"formula": "FePt3Zn", "space_group": "C2/c", "property": "magnetic ground state among collinear orders", "method": {"name": "r²SCAN", "program": "dft", "known_error": "On metals of V to Ni other than oxides and halides in our tests, it told rightly whether a magnet has a net moment or is an antiferromagnet in 82 of 96, made strong magnets' net moments 14% too large on average, and gave moments to 13 of 22 that have no magnetic order. Its competing phases and elements may have used any of our builds. Put on one zero, their energies agreed within 0.13 meV per atom in nine of ten, but about one magnetic run in fifty ended in another state."}, "notes": ["The moments are spins alone, and a site's is that within a sphere whose radius is about 0.4 of its atom's shortest bond.", "A label such as Pt1 counts that element's sites, in the structure's order.", "The values with spin–orbit coupling rest on a further run, with no atom moved and the spins started along c. All the others leave it out.", "Moments that are too large can reverse the polarisation's sign, as they do in iron.", "r²SCAN puts the magnetic metals Cr, Fe and Co too low in energy beside many of their compounds, so one that has been made can seem unstable, most of all where that element is among its competing phases.", "In our tests r²SCAN made most magnetic metals' net moments too large, a few by over half. A weak moment can be several times too large, and even a large one may not be real."], "caution": "Some of these results are doubtful; see the notes after them.", "structure": {"cell": {"a": 4.529, "b": 14.481, "c": 4.532, "beta": 103.88}, "sites": [["Fe", "4e", 0, 0.1469, 0.25], ["Pt", "4e", 0, 0.5599, 0.25], ["Pt", "4e", 0, 0.7504, 0.25], ["Pt", "4e", 0, 0.9425, 0.25], ["Zn", "4e", 0, 0.3495, 0.25]], "relaxed_in": "r²SCAN", "starting_structure": "a calculated one from the Alexandria database"}, "values": {"magnetic_order": "ferromagnetic", "kind_of_order_is_decided_in_this_method": true, "net_moment_μB_per_formula_unit": 3.94, "magnetisation_T": 0.64, "site_moments_μB": {"Fe": 3.4, "Pt1": 0.23, "Pt2": 0.27, "Pt3": 0.19}, "spin_polarisation_at_fermi_level_percent": -19, "with_spin_orbit": {"sizes_of_spin_moments_μB": {"Fe": 3.38, "Pt": 0.22}, "net_spin_moment_μB_per_formula_unit": 3.9}, "without_it_on_the_same_k_points": {"sizes_of_spin_moments_μB": {"Fe": 3.39, "Pt": 0.23}, "net_spin_moment_μB_per_formula_unit": 3.93}, "list_of_orders": [{"order": "parallel spins", "energy_meV_per_magnetic_atom": 0}, {"order": "spins opposed in none of the Fe–Fe pairs at 4.09 Å and all at 4.82 Å", "energy_meV_per_magnetic_atom": 51}, {"order": "spins opposed in 1/4 of the Fe–Fe pairs at 4.09 Å and 1/4 at 4.82 Å", "energy_meV_per_magnetic_atom": 59}, {"order": "spins opposed in all of the Fe–Fe pairs at 4.09 Å and none at 4.82 Å", "energy_meV_per_magnetic_atom": 63}]}, "ground_state": {"method": "r²SCAN", "program": "dft", "energy_above_hull_meV_per_atom": 52}, "notes_on_the_results": {"notes": ["By their coarse meshes of k-points, the list's energies can be several meV off.", "The polarisation is averaged over about 0.1 eV, and is negative since it favours the minority spin.", "This is the lowest state found from 11 collinear starts. The list's distances and energies, per Fe, are from rougher runs with fewer k-points, on the structure relaxed from parallel spins. With the two compared states relaxed and with the full k-points, the best other state lies 45 meV per Fe higher. The list leaves out further states, from +97 up."]}}